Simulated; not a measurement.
{"material": "amorphous SiO₂/largely crystalline HfO₂ with an oxide layer of 75% Sc and 25% La", "family": "dipole layers between amorphous silica and largely crystalline hafnia", "design": {"dopant": "La", "codopant": "Sc", "share": 75}, "added_cations_1e14_per_cm2": {"La": 1.81, "Sc": 5.44}, "method": "Learned potentials made this structure. NEP89 quenched the two films, and PET-MAD relaxed them, and then, with every mass set to 25 u, melted the middle of the stack at 5000 K, held it at 3200 K for 4.5 ps, cooled it to 1400 K in 9 ps and then to 100 K, and relaxed it. r²SCAN at 500 eV (PAW, Γ point, dipole correction) then relaxed it for up to 12 steps, towards 0.12 eV/Å. Atoms tagged 0 stayed where the potentials put them, and those tagged 2 moved as one body. The undoped stacks' and crystalline oxides' values were calculated beforehand in the DFT code, with the same PAW files. A threshold shift is the vacuum step of a blank, which is the same stack with a layer of HfO₂, less this stack's.", "check_against_measurements": "This method missed its check: for six elements, differences between mean shifts were 0.32 V off, where 0.25 was allowed and predicting no change gives 0.44. That supports a large change's direction, and not its size. The other quantities are unchecked. Measured with Sc alone, in other stacks: −0.05 V for a whole film of its oxide, with fixed charge taken out (Adachi et al., ECS Transactions 11(4), 157, 2007).", "limits": "There is no silicon channel, gate metal or fixed charge, and the layer was put at the interface by hand. The potentials have no explicit long-range electrostatics. PET-MAD's energies favour large dipoles more than r²SCAN's do, so it probably exaggerates differences between layers. The slab's free faces can set its gap. The melt's height is fixed by an assumed volume for each oxide, which the added thickness mostly repeats.", "note": "This is one small glass. Its step scatters from glass to glass by 0.6 to 1.2 V, depending on the layer, so only the mean of many is a prediction. A state's shares are as the DFT code divides it among the atoms, and another division would give other shares.", "zero_of_the_shifts": "The blank only adds HfO₂ to HfO₂, which should shift nothing, yet its vacuum step lies 0.26 ± 0.05 V from that of the stack with no layer, for an unknown cause. So the zero of these shifts is unsure by about that much, and those from the blank were mostly more negative than the measured ones.", "threshold_shift_of_all_cells_V": {"mean": -0.344, "standard_error": 0.061, "cells": 128, "mean_from_the_stack_with_no_layer": -0.079}, "r2SCAN": {"vacuum_step_hafnia_less_silica_eV": -1.726, "slab_gap_eV": 3.83, "highest_filled_state_shares": {"Si": 0.02, "O": 0.94, "Hf": 0.0, "Sc": 0.03, "La": 0.0}, "lowest_empty_state_shares": {"Si": 0.0, "O": 0.25, "Hf": 0.03, "Sc": 0.68, "La": 0.03}, "threshold_shift_V": 0.218, "largest_force_left_eV_per_angstrom": 0.119, "dopants": {"La": {"effective_coordination_number": 4.79, "oxygen_bond_angstrom": 2.433, "share_of_its_oxygens_on_Si": 0.45, "share_of_its_oxygens_on_Hf": 0.73}, "Sc": {"effective_coordination_number": 4.78, "oxygen_bond_angstrom": 2.053, "share_of_its_oxygens_on_Si": 0.33, "share_of_its_oxygens_on_Hf": 0.67}}, "Si_O_Si_bridges": 41, "oxygens_on_one_Si": 14, "O_O_bonds": 0}, "structure_from_the_learned_potentials": {"cell_angstrom": [10.5, 10.5, 29.0], "elements": "Si O O O O O O Si O Si O O Si O Si Si O O O O O O O Si O Si Si Si O Si O O Si O Si O O O Si Si O O O O O O Si Si O O O O O O Si Si O O O O O Si Si O O O O Si O Si O Si O Hf Hf O Hf Hf Hf O O Hf Hf O O Hf Hf O Hf O O O O O O O Hf O Hf Hf O O O Hf O O O O O O Hf O O Hf O O O Hf O O O Hf O O O Hf O Hf O O O O O O O Hf Hf O Hf Hf O O O O Sc O Sc O O O O Sc Sc O O Sc La O O O La O O Sc", "tags": "00010101010100010110011010101001110000010110100111100011001011001011111012222121222122121121212221111221221122111111122222211221112121211221211111111111111111111111", "positions_angstrom": [[4.192, 7.309, 6.264], [10.113, 2.678, 6.94], [5.676, 0.878, 5.142], [5.843, 3.957, 13.887], [7.445, 2.252, 6.648], [4.243, 8.02, 12.752], [2.158, 2.069, 6.418], [5.534, 8.333, 11.891], [2.629, 6.923, 6.036], [1.251, 9.778, 14.109], [1.363, 6.406, 8.365], [2.473, 5.612, 10.634], [7.486, 5.762, 8.598], [6.693, 7.176, 8.485], [5.198, 10.013, 5.961], [8.584, 0.26, 9.797], [8.448, 8.192, 6.398], [7.847, 5.499, 10.159], [9.253, 7.64, 11.391], [10.499, 6.681, 5.997], [5.989, 3.708, 5.274], [3.803, 3.356, 9.837], [1.102, 7.962, 10.47], [3.377, 1.341, 7.214], [8.998, 7.467, 14.78], [1.363, 6.176, 6.737], [10.383, 7.58, 15.573], [5.959, 2.256, 6.024], [5.799, 9.941, 12.442], [1.162, 3.162, 7.1], [6.44, 9.789, 6.982], [8.907, 5.262, 12.58], [1.239, 6.406, 9.959], [9.878, 10.166, 10.627], [8.837, 1.728, 7.245], [5.156, 6.067, 5.905], [8.263, 9.516, 8.8], [6.666, 4.734, 7.644], [5.213, 7.354, 9.102], [7.933, 1.611, 14.945], [4.788, 8.552, 5.358], [5.441, 2.064, 12.035], [4.844, 5.862, 9.64], [4.737, 2.256, 7.124], [7.444, 0.65, 10.874], [1.644, 3.34, 8.656], [6.424, 5.077, 6.05], [6.531, 0.886, 12.177], [0.557, 9.275, 12.73], [3.332, 2.878, 13.505], [9.478, 2.064, 14.949], [8.926, 6.031, 7.915], [8.643, 1.626, 8.852], [3.774, 10.405, 6.63], [4.782, 3.33, 12.861], [9.063, 5.996, 11.152], [4.245, 7.67, 7.862], [7.83, 5.786, 5.55], [5.244, 8.434, 10.288], [1.404, 4.589, 6.414], [7.919, 0.273, 15.935], [10.438, 8.769, 11.293], [8.938, 6.659, 6.404], [8.978, 0.225, 6.632], [1.132, 6.63, 15.271], [2.813, 1.052, 8.712], [10.467, 5.533, 10.47], [2.482, 2.392, 9.669], [1.717, 2.199, 11.071], [3.9, 4.852, 10.459], [6.756, 7.413, 12.346], [8.029, 9.513, 7.19], [6.112, 4.298, 18.095], [9.514, 1.496, 23.431], [4.266, 9.329, 22.33], [0.767, 7.89, 23.855], [6.015, 1.494, 23.432], [10.193, 0.716, 16.392], [9.514, 6.745, 23.43], [4.304, 9.623, 20.229], [2.516, 8.213, 22.038], [7.764, 9.332, 22.334], [2.515, 6.742, 23.427], [4.272, 4.36, 20.04], [0.761, 5.45, 23.797], [0.765, 4.079, 22.329], [9.428, 5.663, 19.76], [7.76, 5.452, 23.804], [2.56, 0.388, 19.784], [0.713, 9.515, 20.217], [7.766, 2.644, 23.857], [1.296, 1.731, 16.894], [6.015, 2.965, 22.042], [2.455, 6.892, 17.978], [7.766, 7.894, 23.858], [4.264, 7.891, 23.856], [7.763, 4.082, 22.332], [7.87, 1.683, 20.05], [5.956, 5.828, 19.599], [6.098, 0.362, 19.774], [7.792, 9.683, 20.138], [2.515, 2.962, 22.037], [4.263, 2.641, 23.856], [5.721, 0.535, 16.478], [7.76, 0.203, 23.806], [9.503, 0.243, 21.846], [4.096, 1.671, 19.771], [2.605, 9.155, 14.589], [0.767, 2.641, 23.855], [2.51, 0.238, 21.845], [2.472, 5.644, 19.697], [9.994, 9.87, 17.985], [4.161, 6.86, 20.038], [2.926, 2.131, 15.485], [4.529, 0.894, 14.846], [4.495, 4.613, 11.918], [9.353, 1.801, 17.976], [0.765, 9.329, 22.329], [9.513, 8.217, 22.042], [6.01, 0.242, 21.846], [0.761, 0.2, 23.799], [4.265, 4.08, 22.329], [2.511, 5.488, 21.844], [7.713, 4.35, 20.204], [6.932, 2.526, 15.864], [6.015, 6.742, 23.431], [6.009, 5.491, 21.844], [4.369, 3.116, 18.346], [1.326, 0.921, 14.304], [3.913, 1.488, 17.159], [4.265, 0.2, 23.802], [5.782, 9.73, 18.115], [6.016, 8.216, 22.042], [2.506, 9.538, 18.268], [9.502, 5.492, 21.845], [7.795, 3.057, 18.602], [9.5, 0.396, 19.72], [9.514, 2.967, 22.042], [2.515, 1.493, 23.429], [0.875, 8.337, 18.479], [4.264, 5.449, 23.8], [0.623, 6.83, 19.784], [7.833, 6.75, 19.265], [0.763, 4.323, 20.201], [5.973, 4.362, 15.761], [6.877, 6.059, 15.528], [4.178, 8.257, 18.582], [2.388, 4.17, 18.165], [0.856, 1.533, 19.732], [5.695, 9.148, 15.669], [10.044, 7.432, 17.171], [7.683, 6.385, 13.713], [2.258, 5.262, 16.242], [0.206, 9.304, 15.369], [9.45, 4.346, 18.233], [4.458, 9.414, 14.153], [0.94, 3.024, 13.005], [5.556, 6.944, 17.951], [4.027, 3.941, 16.245], [1.581, 3.767, 15.178], [7.381, 7.906, 16.957], [6.172, 1.785, 18.231], [7.48, 1.272, 13.438], [0.612, 3.069, 18.484]]}, "structure_after_r2SCAN": {"cell_angstrom": [10.5, 10.5, 29.0], "elements": "Si O O O O O O Si O Si O O Si O Si Si O O O O O O O Si O Si Si Si O Si O O Si O Si O O O Si Si O O O O O O Si Si O O O O O O Si Si O O O O O Si Si O O O O Si O Si O Si O Hf Hf O Hf Hf Hf O O Hf Hf O O Hf Hf O Hf O O O O O O O Hf O Hf Hf O O O Hf O O O O O O Hf O O Hf O O O Hf O O O Hf O O O Hf O Hf O O O O O O O Hf Hf O Hf Hf O O O O Sc O Sc O O O O Sc Sc O O Sc La O O O La O O Sc", "tags": "00010101010100010110011010101001110000010110100111100011001011001011111012222121222122121121212221111221221122111111122222211221112121211221211111111111111111111111", "positions_angstrom": [[4.192, 7.309, 6.264], [10.113, 2.678, 6.94], [5.676, 0.878, 5.142], [5.745, 3.801, 13.887], [7.445, 2.252, 6.648], [4.181, 7.91, 12.673], [2.158, 2.069, 6.418], [5.496, 8.263, 11.865], [2.629, 6.923, 6.036], [1.086, 9.649, 14.099], [1.363, 6.406, 8.365], [2.461, 5.613, 10.63], [7.486, 5.762, 8.598], [6.693, 7.176, 8.485], [5.198, 10.013, 5.961], [8.549, 0.262, 9.798], [8.448, 8.192, 6.398], [7.831, 5.438, 10.144], [9.174, 7.604, 11.302], [10.499, 6.681, 5.997], [5.989, 3.708, 5.274], [3.807, 3.367, 9.809], [1.054, 7.948, 10.448], [3.377, 1.341, 7.214], [8.768, 7.329, 14.693], [1.363, 6.176, 6.737], [10.146, 7.428, 15.494], [5.959, 2.256, 6.024], [5.735, 9.86, 12.422], [1.162, 3.162, 7.1], [6.44, 9.789, 6.982], [8.872, 5.202, 12.55], [1.219, 6.391, 9.956], [9.842, 10.159, 10.622], [8.837, 1.728, 7.245], [5.156, 6.067, 5.905], [8.263, 9.516, 8.8], [6.666, 4.734, 7.644], [5.213, 7.354, 9.102], [7.726, 1.496, 14.984], [4.788, 8.552, 5.358], [5.301, 1.971, 11.98], [4.851, 5.872, 9.677], [4.737, 2.256, 7.124], [7.408, 0.639, 10.885], [1.644, 3.34, 8.656], [6.424, 5.077, 6.05], [6.422, 0.821, 12.152], [0.415, 9.16, 12.718], [3.208, 2.822, 13.473], [9.277, 1.913, 14.992], [8.926, 6.031, 7.915], [8.643, 1.626, 8.852], [3.774, 10.405, 6.63], [4.668, 3.234, 12.837], [9.034, 5.96, 11.133], [4.245, 7.67, 7.862], [7.83, 5.786, 5.55], [5.244, 8.452, 10.265], [1.404, 4.589, 6.414], [7.66, 0.124, 15.91], [10.36, 8.727, 11.247], [8.938, 6.659, 6.404], [8.978, 0.225, 6.632], [0.897, 6.479, 15.2], [2.813, 1.052, 8.712], [10.459, 5.506, 10.486], [2.493, 2.394, 9.655], [1.711, 2.194, 11.043], [3.887, 4.853, 10.464], [6.702, 7.317, 12.314], [8.029, 9.513, 7.19], [5.83, 4.112, 18.037], [9.209, 1.286, 23.366], [3.962, 9.119, 22.265], [0.463, 7.68, 23.79], [5.71, 1.284, 23.367], [9.99, 0.547, 16.362], [9.209, 6.535, 23.365], [4.005, 9.419, 20.164], [2.211, 8.003, 21.973], [7.459, 9.122, 22.269], [2.211, 6.532, 23.362], [3.977, 4.156, 19.981], [0.457, 5.24, 23.732], [0.46, 3.869, 22.264], [9.132, 5.452, 19.696], [7.455, 5.242, 23.739], [2.25, 0.181, 19.724], [0.416, 9.298, 20.154], [7.462, 2.434, 23.792], [1.061, 1.592, 16.87], [5.711, 2.755, 21.977], [2.176, 6.701, 17.919], [7.462, 7.684, 23.793], [3.96, 7.681, 23.791], [7.459, 3.872, 22.267], [7.58, 1.476, 19.977], [5.678, 5.636, 19.532], [5.803, 0.152, 19.71], [7.485, 9.471, 20.071], [2.211, 2.752, 21.972], [3.958, 2.431, 23.791], [5.468, 0.374, 16.424], [7.456, -0.007, 23.741], [9.198, 0.033, 21.782], [3.751, 1.478, 19.68], [2.439, 9.011, 14.56], [0.463, 2.431, 23.79], [2.206, 0.028, 21.78], [2.177, 5.452, 19.638], [9.714, 9.677, 17.925], [3.87, 6.658, 19.975], [2.703, 1.982, 15.392], [4.344, 0.777, 14.761], [4.44, 4.561, 11.934], [9.099, 1.605, 17.94], [0.461, 9.119, 22.264], [9.209, 8.007, 21.977], [5.706, 0.032, 21.781], [0.457, -0.01, 23.734], [3.96, 3.87, 22.264], [2.207, 5.278, 21.78], [7.42, 4.141, 20.136], [6.761, 2.424, 15.938], [5.711, 6.532, 23.366], [5.704, 5.281, 21.779], [4.076, 2.937, 18.284], [1.163, 0.786, 14.282], [3.659, 1.328, 17.057], [3.961, -0.01, 23.737], [5.484, 9.544, 18.044], [5.712, 8.005, 21.978], [2.209, 9.346, 18.195], [9.198, 5.282, 21.78], [7.513, 2.843, 18.522], [9.206, 0.193, 19.655], [9.21, 2.756, 21.977], [2.211, 1.283, 23.364], [0.587, 8.14, 18.414], [3.96, 5.239, 23.736], [0.325, 6.621, 19.707], [7.547, 6.556, 19.221], [0.469, 4.122, 20.141], [5.739, 4.239, 15.774], [6.672, 5.915, 15.501], [3.888, 8.056, 18.51], [2.095, 4.003, 18.096], [0.553, 1.326, 19.691], [5.464, 9.01, 15.592], [9.777, 7.259, 17.082], [7.489, 6.168, 13.67], [2.018, 5.106, 16.2], [0.016, 9.144, 15.326], [9.163, 4.152, 18.166], [4.274, 9.31, 14.057], [0.793, 3.049, 12.896], [5.277, 6.749, 17.887], [3.778, 3.804, 16.201], [1.361, 3.626, 15.091], [7.122, 7.757, 16.892], [5.859, 1.598, 18.206], [7.282, 1.221, 13.467], [0.328, 2.876, 18.438]]}, "run_times": ["melt and quench of 2 cells with the learned potential PET-MAD, 64 runs (164 atoms): 1,986 to 5,424 s each on 4 vCPUs (AMD EPYC, Intel Xeon).", "r²SCAN relaxation, 128 runs (164 atoms): 110 to 802 s each on 16 vCPUs (AMD EPYC, Intel Xeon).", "HSE06 single point, 4 runs (164 atoms): 373 to 626 s each on 16 vCPUs (AMD EPYC, Intel Xeon)."]}